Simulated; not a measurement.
{"formula": "CdSb", "space_group": "Pbca", "property": "the gap in a hybrid whose exact exchange follows the crystal's screening at every distance", "method": {"name": "a range-separated dielectric-dependent hybrid, starting from the crystal as relaxed in r²SCAN+rVV10", "program": "dft", "run_in": "DD-RSH-CAM", "by_quantity": ["band gap: DD-RSH-CAM; without spin–orbit coupling, which may invert its bands"], "in_general": "DD-RSH-CAM (Chen et al., 2018, Phys. Rev. Materials 2, 073803) has full exact exchange at short range, and at long range a share 1/ε∞, by r²SCAN. Elements beyond Ni bring spin–orbit coupling, except beside some lanthanides. Zero-point motion is omitted. On 37 semiconductors without O or Cu, at measured cells, its mean error was 0.16 eV, and plain HSE06's 0.22. Many oxides' gaps are 0.5 to 1 eV too wide. The DFT code gives the permittivity, the screening and the levels. Our own scripts fit the range, and find the band edges, taking levels between the k-mesh's points from a like hybrid of shorter range."}, "caution": "Some of these results are doubtful; see the notes after them.", "values": {"band_gap_by_DD-RSH-CAM_in_eV": null, "excess_of_the_least_direct_gap_over_the_band_gap_by_DD-RSH-CAM_in_eV": null, "electronic_permittivity_by_r²SCAN": 20.37, "inverse_range_of_the_screening_in_Å⁻¹": 1.18}, "structure": {"cell": {"a": 6.495, "b": 8.283, "c": 8.573}, "sites": [["Cd", "8c", 0.0457, 0.1207, 0.1334], ["Sb", "8c", 0.1398, 0.574, 0.8966]], "relaxed_in": "r²SCAN+rVV10", "starting_structure": "a measured one from the Crystallography Open Database"}, "notes_on_the_results": {"notes": ["The DFT code calculated the crystal as relaxed in r²SCAN+rVV10, with no atom moved, and made its orbitals self-consistent in the dielectric-dependent hybrid DD-RSH-CAM. Here its share of exact exchange falls from 100% at short range to 4.9% at long range, and the rest is PBE's. The share is half way down when two electrons are 0.40 Å apart.", "The share at long range is the inverse of the electronic permittivity, which by perturbation theory in r²SCAN is 20.4, the mean of the principal values 19.5, 20.1 and 21.5.", "The inverse range, μ = 1.18 Å⁻¹, is fitted to the screening, as calculated at 1940 wavevectors in the random-phase approximation on r²SCAN's bands.", "Band gap in DD-RSH-CAM, without spin–orbit coupling: 0.45 eV, indirect, from a point near k = (0.43, 0, 0) to a point near k = (0.28, 0.23, 0.13). At their nearest, the two edges' k-points lie 0.25 Å⁻¹ apart. The least direct gap is 0.76 eV, at a point near k = (0.47, 0, 0). Here k is in the reciprocal axes of the conventional cell.", "The gap with the coupling isn't given. With the coupling, r²SCAN's gap is 0.33 eV, but it may be one between inverted bands, which this hybrid would misjudge. In an ordinary gap the coupling makes about the same change in r²SCAN and in the hybrid, and that couldn't be shown here."], "on_the_method": {"caveats": ["The gap with the coupling isn't given. With the coupling, r²SCAN's gap is 0.33 eV, but it may be one between inverted bands, which this hybrid would misjudge."]}}, "run_times": {"this_calculation": ["r²SCAN DFPT permittivity and Born charges with their ground state (16 atoms, 96 k-points, 1,680-point k-mesh for the field's response in a reduced basis): 6.1 min on 32 vCPUs (AMD EPYC).", "RPA@r²SCAN dielectric matrix at one q-point with its ground state (16 atoms, 2 k-points, 1,924 empty bands, 150 eV screening cutoff): 3.8 min on 16 vCPUs (Intel Xeon).", "DD-RSH-CAM single point (16 atoms, 54 k-points): 85 s on 32 vCPUs (AMD EPYC).", "DD-RSH-CAM's screened stand-in single point with band energies (16 atoms, 54 k-points, bands at 8 k-points): 4.4 min on 32 vCPUs (AMD EPYC).", "r²SCAN+SOC single point with band energies (16 atoms, 36 k-points, with a search for the band edges over many further k-points): 27 min on 16 vCPUs (AMD EPYC).", "Together these used 15 vCPU-hours."]}}